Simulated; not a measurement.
{"formula": "Y2(CN2)3", "space_group": "C2/m", "property": "point defect", "of": {"defect": "Hf on Y's site"}, "method": {"name": "r²SCAN supercell at one k-point, searched from several starting structures in PBEsol, relaxed in VASP, given its energies by single points in our DFT code, corrected for its size, and set against HSE06's band edges", "program": "VASP 6.6.1 for the supercells' structures, with our DFT code for their energies, our DFT code for the band edges and the permittivity, and pydefect 0.10.1 for the correction", "known_error": "Twenty donors' levels were 0.15 eV from measured ones on average, but the seven deeper than 0.1 eV were 0.4 off and the worst 1.4; formation energies were 0.5 eV off for Schottky and Frenkel pairs, nearly all in halides, and a like calculation of neutral oxygen vacancies was 0.8 eV off. All those tests but the oxygen vacancies' had VASP's energies for the supercells, and not our DFT code's. The cells weren't relaxed again in our DFT code, which would usually change the energies only slightly."}, "notes": ["Charges from +1 to −1 were calculated, in a supercell of 66 atoms whose images lie 10.1 Å apart. There, at one mean-value k-point, away from Γ, VASP relaxed nine defect structures with PBEsol, and then, with r²SCAN, the best at each charge that the defect held. A relaxation stops, often at its first step in the second functional, once it is predicted to gain under 4 meV more in the first or 8 meV in the second, and that gain is counted. One that runs out of steps may have up to 50 meV left. The size correction (after Kumagai and Oba) uses a static permittivity of 7.9 to 15.9 by axis.", "The remaining notes are on the crystal's structure and ground state.", "The gap in r²SCAN is typically 20 to 30% too narrow, by our tests."], "caution": "Some of these results are doubtful; see the notes after them.", "values": {"host_band_gap_eV": 3.57, "stable_charges": [1, -1], "further_charges_may_be_stable": true, "transition_levels": [{"charges": "+1/-1", "above_valence_band_eV": 3.42, "below_conduction_band_eV": 0.15}], "formation_energy_with_fermi_level_at_valence_band_top_eV": {"+1": -0.26, "-1": 6.57}, "formation_energy_with_fermi_level_in_mid_gap_eV": 1.52, "growth_for_these_energies": {"chemical_potentials_from_elements_at_0_K_eV": {"Hf": -3.67, "Y": -3.31}, "in_equilibrium_with": ["elemental C", "solid YN from the Materials Project", "solid YHf₄N₆ from Alexandria"]}}, "structure": {"cell": {"a": 14.299, "b": 3.779, "c": 5.22, "beta": 95.95}, "sites": [["Y", "4i", 0.1342, 0, 0.5704], ["C", "2a", 0, 0, 0], ["C", "4i", 0.3284, 0, 0.9057], ["N", "4i", 0.0118, 0, 0.2354], ["N", "4i", 0.31, 0, 0.6682], ["N", "4i", 0.3434, 0, 0.1377]], "relaxed_in": "r²SCAN", "starting_structure": "a calculated one from the Materials Cloud three-dimensional crystals database, as copied in the data set Massive Atomic Diversity"}, "ground_state": {"method": "r²SCAN", "program": "our DFT code", "energy_above_hull_meV_per_atom": 0, "magnetic_order": "none"}, "notes_on_the_results": {"notes": ["Aligned by the mean electrostatic potential, HSE06's valence-band top lies 0.47 eV below r²SCAN's, and its conduction-band bottom 0.31 eV above r²SCAN's, whose gap is 2.79 eV with the supercell's settings. Unless it is said below, a deep level stays put while those edges move, so its depth changes by that edge's shift.", "The formation energies and levels are from single points in our DFT code with r²SCAN, at the same k-point, on the structures that VASP relaxed: the perfect cell's and the defect's at charges of +1 and −1. The elements' energies are our DFT code's too, as the chemical potentials are. The structures, the spins and the orbitals that decide which states count are VASP's. So are r²SCAN's own gap and band edges above.", "The level (+1/−1) takes more than one electron at once, but there the charge 0 lies 0.04 eV higher by a hydrogen-like estimate, so near that a negative U isn't shown.", "At a charge of +1, it has 7 N at 2.19 to 2.37 Å, where Y had 7 N at 2.34 to 2.51 Å. At a charge of −1, it has 6 N at 2.11 to 2.44 Å and 1 C at 2.31 Å, where Y had 7 N at 2.34 to 2.51 Å (of which 1 N is now 2.92 Å away), and lies 0.5 Å off the site.", "By these energies the crystal can't form from N₂ at 1000 K and 1 bar (−1.03 eV for N), so the growth that needs the least of that gas is taken, whether or not it is the best.", "Where Hf has a partly filled d or f shell, its levels are less sure, since r²SCAN misplaces such a shell. At a charge of −1 the extra electrons spread widely from each of the search's usual starting structures that settled in PBEsol, whose conduction band lies too low. So four distorted starting structures were relaxed again at a k-point where that band lies 0.66 eV higher. The lowest structure that kept those electrons localised was relaxed in r²SCAN at the usual k-point, and kept them there too.", "With the Fermi level less than 0.26 eV above the valence-band top its energy is below zero, so it would form until it had pushed the Fermi level back.", "Only the nearest neighbours are listed, so longer bonds may be left out. HSE06 often makes so wide a gap too narrow, by a few tenths of an eV or, in the widest, by over 2 eV, so levels may lie further from one edge or both than is given, and one just inside the true gap may be missed. The edges' error also passes into the formation energies of charged states, and of those with a shallow or localised carrier."]}, "run_times": {"this_property": ["Our DFT code, r²SCAN single point, 4 runs: from 6 s (11 atoms, 72 k-points) to 28 s (66 atoms, 1 k-point) on 4 vCPUs (Intel Xeon), summing to 69 s.", "Our DFT code, HSE06 single point with band energies (11 atoms, 72 k-points, bands at 3 k-points): 37 s on 16 vCPUs (AMD EPYC).", "Our DFT code, r²SCAN single point with band energies (11 atoms, 162 k-points, bands at 4 k-points): 8 s on 4 vCPUs (AMD EPYC).", "Our DFT code, r²SCAN DFPT Γ-point phonons, permittivity and Born charges with their ground state (11 atoms, 135 k-points, further k-points of its own for the field's response): 19 s on 16 vCPUs (AMD EPYC).", "pydefect, finite-size charge corrections, 14 runs: 2 s each on 4 vCPUs, summing to 28 s.", "Its runs, timed or not, include those on the perfect crystal, and any on an element, but not those behind its hull of competing phases."]}}